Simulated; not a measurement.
{"formula": "SrLaAlO4", "space_group": "I4mm", "property": "lattice thermal conductivity", "of": {"temperature_K": 600}, "method": {"name": "the phonons' Boltzmann equation with three-phonon, four-phonon and isotope scattering, and wave-like tunnelling between branches, on forces from r²SCAN", "program": "The DFT code, phono3py 4.13 and FourPhonon 1.3, with our own scripts for the force constants", "known_error": "In our test of r²SCAN near 300 K on 7 crystals with such strongly damped phonons, it was typically a factor of 1.4 from the measured value, and mostly too low."}, "notes": ["The crystal is taken as perfectly ordered, and any mixing of its elements on one kind of site, as in a solid solution, would usually lower the conductivity, and greatly if their masses differ widely.", "The conductivity is a mean over directions, for the perfect lattice as it is at 0 K, whether or not that survives to this temperature.", "The force constants were fitted to the forces in 148 randomly displaced supercells, with Born charges found by perturbation theory with r²SCAN.", "The strongest bonds set the cubic forces' share, which says little of a loosely held atom.", "The carriers' medians are weighted by the heat that each mode carries, and that of the free path needn't be the product of the other two. These medians follow whichever modes still carry the heat, so more scattering can raise them.", "Branches are counted from the lowest at each wavevector.", "The phonons' mesh has 1,690 wavevectors, and a listed mode's share of the heat is that of all its equivalent wavevectors together. The modes nearest Γ also stand for the longer waves that the mesh misses, so their shares, and those of the lowest frequencies, depend on the mesh.", "Tunnelling between branches is in the conductivity, and is left out of the shares of the heat and of the medians.", "An element's sites are numbered in the order in which the structure lists them.", "Wavevectors q are in the reciprocal axes of the conventional cell.", "The remaining notes are on the crystal's structure and ground state.", "The gap in r²SCAN is typically 20 to 30% too narrow, by our tests."], "caution": "Some of these results are doubtful; see the notes after them.", "structure": {"cell": {"a": 3.766, "c": 12.512}, "sites": [["Sr", "2a", 0, 0, 0], ["La", "2a", 0, 0, 0.2838], ["Al", "2a", 0, 0, 0.6365], ["O", "2a", 0, 0, 0.4795], ["O", "2a", 0, 0, 0.8028], ["O", "4b", 0, 0.5, 0.1461]], "relaxed_in": "r²SCAN", "starting_structure": "a calculated one from the Materials Project"}, "values": {"conductivity_W_per_m_K": 4.7, "conductivity_by_axis_W_per_m_K": {"a": 5.1, "b": 5.1, "c": 3.9}, "isotopically_pure_conductivity_W_per_m_K": 4.7, "conductivity_in_100_nm_grains_W_per_m_K": 3.6, "conductivity_by_axis_within_one_100_nm_grain_W_per_m_K": {"a": 4.0, "b": 4.0, "c": 2.8}, "frequency_below_which_heat_is_carried_in_100_nm_grains_cm-1": {"50%": 105, "90%": 488}, "percent_of_heat_by_the_lowest_three_branches_in_100_nm_grains": 55, "lattice_thermal_diffusivity_mm2_per_s": 1.5, "isochoric_heat_capacity_MJ_per_m3_K": 3.06, "heat_carriers": {"median_free_path_nm": 18, "median_speed_km_per_s": 3.6, "median_lifetime_ps": 4.6, "percent_of_heat_capacity_that_carries_half_the_heat": 0.73}, "frequency_below_which_heat_is_carried_cm-1": {"50%": 77, "90%": 452}, "percent_of_heat_by_frequency_cm-1": {"0 to 100": 61, "100 to 200": 14, "200 to 300": 5, "300 to 400": 5, "400 to 500": 8, "500 to 600": 4, "over 600": 2}, "percent_of_heat_by_branch": {"1": 19, "2": 28, "3": 19, "4": 1, "5": 7, "6": 1, "7 to 21": 25}, "modes_that_carry_the_most_heat": [{"branch": 3, "at": "q = (1/13, 0, 1/5)", "equivalent_wavevectors": 8, "frequency_cm-1": 59, "speed_km_per_s": 6.7, "lifetime_ps": 14, "percent_of_heat": 5.2}, {"branch": 1, "at": "q = (1/13, 0, 0)", "equivalent_wavevectors": 4, "frequency_cm-1": 27, "speed_km_per_s": 4.0, "lifetime_ps": 48, "percent_of_heat": 4.2}, {"branch": 3, "at": "q = (1/13, 0, 0)", "equivalent_wavevectors": 4, "frequency_cm-1": 45, "speed_km_per_s": 6.5, "lifetime_ps": 16, "percent_of_heat": 3.6}, {"branch": 2, "at": "q = (1/13, 0, 1/5)", "equivalent_wavevectors": 8, "frequency_cm-1": 36, "speed_km_per_s": 4.0, "lifetime_ps": 25, "percent_of_heat": 3.4}, {"branch": 2, "at": "q = (1/13, 0, 0)", "equivalent_wavevectors": 4, "frequency_cm-1": 30, "speed_km_per_s": 4.2, "lifetime_ps": 28, "percent_of_heat": 2.6}, {"branch": 2, "at": "q = (0, 0, 1/5)", "equivalent_wavevectors": 2, "frequency_cm-1": 21, "speed_km_per_s": 3.9, "lifetime_ps": 82, "percent_of_heat": 2.4}, {"branch": 1, "at": "q = (0, 0, 1/5)", "equivalent_wavevectors": 2, "frequency_cm-1": 21, "speed_km_per_s": 3.9, "lifetime_ps": 82, "percent_of_heat": 2.4}, {"branch": 2, "at": "q = (1/13, 1/13, 1/5)", "equivalent_wavevectors": 8, "frequency_cm-1": 41, "speed_km_per_s": 3.6, "lifetime_ps": 18, "percent_of_heat": 1.9}], "heat_capacity_weighted_anharmonic_linewidth_percent_of_frequency": 5.1, "cubic_forces_at_classical_thermal_displacements_percent_of_harmonic": 15, "four_phonon_percent_of_heat_carrying_phonons_scattering": 12, "tunnelling_percent_of_conductivity": 12}, "ground_state": {"method": "r²SCAN", "program": "dft", "energy_above_hull_meV_per_atom": 5, "magnetic_order": "none"}, "notes_on_the_results": {"notes": ["The conductivity would be 13% higher without four-phonon scattering, and 1% lower in the relaxation-time approximation.", "Our own correction for the longest sound waves, which phono3py's mesh samples poorly, gives 11% of the conductivity.", "The grains' walls are taken to scatter every phonon. The conductivity in grains includes 0.58 W/(m K) of tunnelling, which was calculated again with the walls' scattering added to the modes' widths. The values by axis within one grain include tunnelling.", "Tunnelling isn't calculated again for the mean values without four-phonon scattering and with one isotope of each element, but is held at 0.58 W/(m K).", "By the fitted force constants, the lowest optical mode at Γ is 123 cm⁻¹, moving the atoms mostly perpendicular to c, with 49% of its kinetic energy on La and 46% on Sr; and the lowest mode of the waves that double the cell, at the zone-boundary point q = (0, 0, 1), is 79 cm⁻¹, moving the atoms mostly perpendicular to c, with 63% of its kinetic energy on La, 16% on Sr and 14% on O (10% on O3). A mode can be low because its atoms are heavy, so these shares needn't show which atom is held most loosely.", "At 600 K its phonons are strongly damped. Heat then also shifts their frequencies, which is left out, and can change the value by a third or more.", "A separate calculation of its harmonic spectrum, by frozen waves, found no imaginary mode at its own wavevectors.", "The remaining notes are on the crystal's structure and ground state.", "The crystal lies 5 meV per atom above another structure of this formula, one from our own calculations in space group C2/m."]}, "run_times": {"this_property": ["Drawing of randomly displaced supercells: 1 s on 4 vCPUs (Intel Xeon).", "r²SCAN single point, 152 runs: from 7 s (21 atoms, 12 k-points) to 28 s (35 atoms, 12 k-points) on 4 vCPUs (AMD EPYC), summing to 35 min.", "r²SCAN DFPT permittivity and Born charges with their ground state (7 atoms, 100 k-points, further k-points of its own for the field's response): 21 s on 4 vCPUs (AMD EPYC).", "phono3py and FourPhonon, phonon Boltzmann transport with three-phonon scattering and randomly sampled four-phonon processes, after a fit of force constants to given forces (7 atoms, 1,690 three-phonon q-points): 3.9 min on 16 vCPUs (AMD EPYC).", "Together these used 3.4 vCPU-hours."]}}